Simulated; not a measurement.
{"formula": "MnSnS4", "space_group": "P2/m", "property": "magnetic ground state among collinear orders", "method": {"name": "r²SCAN+rVV10", "program": "dft", "known_error": "On insulators without a U in our tests, it told rightly whether a magnet has a net moment or is an antiferromagnet in 124 of 135, missed measured ordered moments by 0.4 μB on average, and gave an order to 9 of 22 that really have none. Its competing phases and elements may have used any of our builds. Put on one zero, their energies agreed within 0.13 meV per atom in nine of ten, but about one magnetic run in fifty ended in another state."}, "notes": ["The moments are spins alone, and a site's is that within a sphere whose radius is about 0.4 of its atom's shortest bond.", "A label such as S1 counts that element's sites, in the structure's order.", "The values with spin–orbit coupling rest on a further run, with no atom moved and the spins started along c. All the others leave it out.", "Without a U, the gap in r²SCAN+rVV10 of a compound with moments on an open d shell can be several times too narrow."], "caution": "Some of these results are doubtful; see the notes after them.", "values": {"magnetic_order": "antiferromagnetic", "kind_of_order_is_decided_in_this_method": true, "net_moment_μB_per_formula_unit": 0.0, "site_moments_μB": {"Mn": [3.09, -3.09], "S1": [0.05, -0.05], "S2": [0.1, -0.1]}, "with_spin_orbit": {"sizes_of_spin_moments_μB": {"Mn": 3.09}}, "without_it_on_the_same_k_points": {"sizes_of_spin_moments_μB": {"Mn": 3.09}}, "list_of_orders": [{"order": "the ground state's order (spins opposed in none of the Mn–Mn pairs at 3.53 Å, all at 6.12 Å and all at 6.18 Å)", "energy_meV_per_magnetic_atom": -8.5}, {"order": "spins opposed in none of the Mn–Mn pairs at 3.53 Å, all at 6.12 Å and half at 6.18 Å", "energy_meV_per_magnetic_atom": -8.0}, {"order": "spins opposed in none of the Mn–Mn pairs at 3.53 Å, all at 6.12 Å and none at 6.18 Å", "energy_meV_per_magnetic_atom": -7.9}, {"order": "spins opposed in none of the Mn–Mn pairs at 3.53 Å, half at 6.12 Å and all at 6.18 Å", "energy_meV_per_magnetic_atom": -5.4}, {"order": "parallel spins", "energy_meV_per_magnetic_atom": 0}, {"order": "spins opposed in all of the Mn–Mn pairs at 3.53 Å, all at 6.12 Å and none at 6.18 Å", "energy_meV_per_magnetic_atom": 26}]}, "structure": {"cell": {"a": 6.114, "b": 3.531, "c": 6.177, "beta": 108.67}, "sites": [["Mn", "1a", 0, 0, 0], ["Sn", "1e", 0.5, 0.5, 0], ["S", "2m", 0.2351, 0, 0.759], ["S", "2n", 0.2188, 0.5, 0.2292]], "relaxed_in": "r²SCAN+rVV10", "starting_structure": "a calculated one from the Alexandria database"}, "ground_state": {"method": "r²SCAN+rVV10", "program": "dft", "energy_above_hull_meV_per_atom": 50}, "notes_on_the_results": {"notes": ["By their coarse meshes of k-points, the list's energies can be several meV off.", "Spins are parallel out to 3.53 Å, and opposed in all of the Mn–Mn pairs at 6.11 Å and in all at 6.18 Å. The spins form alternating (1 0 −1) layers, 5.0 Å apart.", "This is the lowest state found from 15 collinear starts. The list's distances and energies, per Mn, are from rougher runs with fewer k-points, on the structure relaxed from parallel spins. With the two compared states relaxed and with the full k-points, this state lies 8.5 meV per Mn below parallel spins. The list leaves out further states, from −3.7 up."]}}